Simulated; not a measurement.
{"formula": "HfTiZn2", "space_group": "Fm-3m", "property": "relaxed structure and formation energy", "method": {"name": "r²SCAN", "program": "dft", "known_error": "On alloys and other crystals with few anions or none in our tests, it missed measured formation enthalpies by 0.05 eV per atom and volumes by 1.5% on average. Its competing phases and elements may have used any of our builds. Put on one zero, their energies agreed within 0.13 meV per atom in nine of ten, but about one magnetic run in fifty ended in another state."}, "notes": ["A learned potential took the relaxation's first steps, and DFT finished it. No distortion of lower symmetry was looked for, except any that an order of spins or orbitals brings, so the crystal may be unstable against one.", "The values with spin–orbit coupling rest on a further run, with no atom moved and the spins started along c. All the others leave it out.", "The hull is built from a list of measured and predicted phases of these elements, in the same method. Most of those were relaxed by a learned potential and then loosely by DFT, which in a few left the potential's cell as it was.", "In our tests the cohesive energies of 22 transition metals missed by 0.4 eV per atom on average, and a compound carries its elements' errors in proportion.", "The states at the Fermi level are averaged over about 0.1 eV.", "The formation energy is relative to hcp Hf, ω-Ti (lower in r²SCAN than its usual form) and hcp Zn.", "Our list of phases has no other structure of this formula, so none was compared.", "The relaxed crystal is itself among the listed phases, one from the Materials Project."], "caution": "Some of these results are doubtful; see the notes after them.", "structure": {"cell": {"a": 6.409}, "sites": [["Hf", "4a", 0, 0, 0], ["Ti", "4b", 0.5, 0.5, 0.5], ["Zn", "8c", 0.25, 0.25, 0.25]], "relaxed_in": "r²SCAN", "before_relaxation": {"source": "a calculated one from the Materials Project", "space_group": "Fm-3m", "cell": {"a": 6.406}, "sites": [["Hf", "4a", 0, 0, 0], ["Ti", "4b", 0.5, 0.5, 0.5], ["Zn", "8c", 0.25, 0.25, 0.25]]}}, "values": {"formation_energy_eV_per_atom": -0.223, "energy_above_hull_meV_per_atom": 31, "cohesive_energy_eV_per_atom": 3.72, "band_gap_eV": 0.0, "states_at_fermi_level_per_eV_per_atom": 0.22, "unenhanced_sommerfeld_coefficient_mJ_per_K2_per_mol_of_atoms": 0.53, "density_g_per_cm3": 9.01, "volume_Å3_per_atom": 16.46, "magnetic_order": "antiferromagnetic", "kind_of_order_is_decided_in_this_method": false, "net_moment_μB_per_formula_unit": 0.0, "formation_energy_with_spin_orbit_eV_per_atom": -0.222, "band_gap_with_spin_orbit_eV": 0.0, "states_at_fermi_level_with_spin_orbit_per_eV_per_atom": 0.23, "dimensions_of_bonding": 3, "is_polar": false, "nearest_neighbours_Å": {"Hf–Zn": 2.78, "Ti–Zn": 2.78}, "neighbours": {"Hf": "8 Zn at 2.78 Å and 6 Ti at 3.20 Å", "Ti": "8 Zn at 2.78 Å and 6 Hf at 3.20 Å", "Zn": "4 Hf at 2.78 Å, 4 Ti at 2.78 Å and 6 Zn at 3.20 Å"}, "lowest_mixture_of_other_formulas": [{"formula": "TiZn", "space_group": "P4/mmm", "share_of_atoms": 0.5, "formation_energy_eV_per_atom": -0.263, "structure_is_by_analogy": true}, {"formula": "Hf6Zn7", "space_group": "R-3m", "share_of_atoms": 0.406, "formation_energy_eV_per_atom": -0.256, "structure_is_from": "OQMD"}, {"formula": "Hf2Zn", "space_group": "I4/mmm", "share_of_atoms": 0.094, "formation_energy_eV_per_atom": -0.202, "structure_is_from": "the Materials Project"}], "energy_above_that_mixture_meV_per_atom": 31}, "notes_on_the_results": {"notes": ["The magnetic order is undecided, since the lowest states are too close to rank with confidence. Only some starts reach its moments, and DFT often gives such a metal moments that the real one lacks, so this one's may not be real.", "It has no gap, as the valence and conduction bands overlap, by at least 0.41 eV.", "With spin–orbit coupling it has no gap, as the valence and conduction bands overlap by at least 0.42 eV. Without it there is none, as they overlap by at least 0.41 eV. The two overlaps come from different k-points, so a change in them needn't all be the coupling's."]}, "run_times": {"relaxation_and_ground_state": ["The learned potential PET-MAD, first guess at the structure, which DFT may not use (4 atoms): 8 s on 4 vCPUs (AMD EPYC).", "r²SCAN single point, 8 runs: from 4 s (4 atoms, 5×5×5 k-mesh, spin-polarised) to 15 s (8 atoms, 256 k-points, spin-polarised, light settings) on 4 vCPUs, summing to 61 s.", "r²SCAN single point (8 atoms, 1,728 k-points, spin-polarised): 15 s on 16 vCPUs (AMD EPYC).", "r²SCAN relaxation, 6 runs (4 atoms): from 7 s (8×8×8 k-mesh, spin-polarised, 2 steps) to 23 s (3,456 k-points, 4 steps) on 4 vCPUs, summing to 69 s.", "r²SCAN single point with band energies, 4 runs (8 atoms, 1,728 k-points, spin-polarised): from 11 s (bands at 7 k-points) to 24 s (bands at 499 k-points) on 16 vCPUs (AMD EPYC), summing to 73 s.", "r²SCAN single point with density of states (8 atoms, 245 k-points, 1,960-point k-mesh for the density of states, spin-polarised): 10 s on 16 vCPUs (AMD EPYC).", "r²SCAN+SOC single point with density of states (8 atoms, 245 k-points, 1,960-point k-mesh for the density of states): 59 s on 16 vCPUs (Intel Xeon).", "r²SCAN+SOC single point with band energies (8 atoms, 245 k-points, bands at 12 k-points): 14 s on 16 vCPUs (AMD EPYC).", "Together these used 55 vCPU-minutes."]}}